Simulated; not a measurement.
{"material": "CrPt₃ on Si(111)", "family": "metallic compounds on silicon and germanium", "design": {"semiconductor": "Si", "face": "(111)", "contact": "CrPt3"}, "method": "Our DFT code. The contact is strained by up to 7% to fit the semiconductor's face, in up to eight orientations. For each, the learned potential PET-MAD searches where the two crystals end and how their outer atoms lie. Cells are ranked by its interface energy plus its energy for straining 1 nm of the contact. The lowest four, of those within 0.4 J/m² of the lowest, are relaxed in r²SCAN with PAW at 480 eV. Each alternates semiconductor and contact, with no vacuum and two interfaces, which are searched separately. Unless the face is polar, its barrier is the mean of the two. The electrostatic potential in the semiconductor's middle places the bulk's HSE06 band edges against r²SCAN's Fermi level, and the result is the mean over the cells. A cell's k-mesh is shifted to leave out the zone's centre and its other high-symmetry points, so that r²SCAN's narrow gap holds the Fermi level back less. VASP supplied the edges' small steps from the k-mesh to the true extrema, and the valence edge's rise by spin–orbit coupling.", "check_against_measurements": {"summary": "This method failed its comparison with measurements on such contacts. Against published barriers of 12 compound contacts on Si and Ge, half of them sputtered nitrides and most with one reading, it was 0.30 eV off (root mean square). The difference between two contacts was 0.36 eV off, which is worse than the 0.26 eV of predicting none, and had the right sign in only 7 of 18 pairs that differ by 0.2 eV or more. Three of the nitrides, including the worst miss, had an amorphous layer at the interface, which the calculation lacks, but it fails without them too. SiGe and interface energies are unchecked. So these values are this method's, and aren't known to be a real contact's.", "properties": {}}, "no_result": "1 of its 1 cells gave no result, as their electrons didn't reach self-consistency, their distances or energies were impossible, or their runs were lost.", "run_times": ["structure search with the learned potential PET-MAD, 3 runs (190 to 254 atoms): 894 to 1,446 s each on 16 vCPUs (AMD EPYC)."]}